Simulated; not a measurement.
{"material": "amorphous La₀.₇Sr₀.₃O₁.₃₅ on GaN", "family": "amorphous insulators on GaN and silicon carbide", "design": {"channel": "GaN", "host": "La", "guest": "Sr", "share": 0.3, "nitrogen": 0}, "what": "one periodic stack of amorphous La₀.₇Sr₀.₃O₁.₃₅ and GaN(0001), with two interfaces", "formula": "Ga120La28Sr12H18N120O63", "method": "Quenched from the melt with the learned potential PET-MAD, and partly relaxed in r²SCAN with the channel's inner planes held. The barriers use this stack's line-up, HSE06 edges for the channel, and dielectric-dependent PBE0 edges for the vibrating glass. The channel is two mirrored halves, whose backs are capped with hydrogen and face each other across a gap.", "check_against_measurements": {"summary": "Barriers for holes were compared with 18 photoemission values from three groups, mostly of simple oxides on GaN. A change of insulator within one group's values was 0.63 eV off, against 1.03 eV for predicting no change, but among the metal oxides alone it was hardly better than predicting no change. Barriers for electrons failed the same check (1.6 eV off, no better than no change), and oxynitrides, the interface's own dipole and the other properties are unchecked.", "properties": {"barrier for holes": {"bar": "missed, with an error in a change of 0.63 eV, where 0.5 was allowed and predicting no change gives 1.03", "least_change_taken_as_resolved": "0.65 eV"}}, "failed": {"barrier for electrons": "an error in a change of 1.63 eV, against a bar of 0.50 and 1.60 for predicting no change"}}, "known_limit": "Against 12 measured cases on GaN and SiC, ten of this method's conduction edges were within about 0.8 eV, as often high as low. MgO's was about 3 eV too low, and that of an oxide of Al and Ti 1.5 eV too high. So a change in the barrier for electrons between insulators was no better than predicting none.", "caveats": ["By our own rule, a cell is partly crystallised if its cations' strongest Bragg peak is over half a perfect crystal's. Glassy ones have 0.15 to 0.4 of it, and some lie between.", "The hybrid's gaps of these glasses can miss those of real films by about 2 eV either way. Silica's is 9.9 eV against a measured 8.9 (Afanas'ev and Stesmans, 2000), and MgO's barriers on GaN are 2.3 eV for holes and 0.1 for electrons, against a measured 1.2 and 2.8 (Supardan and colleagues, 2019)."], "caution": "Some of these results are doubtful; see the notes after them.", "against_photoemission": "This very pair wasn't compared. In the check's La₂O₃ on GaN, the barrier for holes is 0.97 eV below one group's measured value. This design may miss by another amount.", "quench_ps": 13.8, "partly_crystallised": false, "strongest_bragg_peak_of_the_cations": 0.382, "barriers_ev": {"electrons": 1.339, "holes": 0.267}, "r2scan_gap_at_one_k_point_ev": 1.942, "largest_force_left_ev_angstrom": 0.259, "structure_from_learned_potential": {"lattice_angstrom": [[9.567, 5.524, 0.0], [-9.567, 5.524, 0.0], [0.0, 0.0, 49.495]], "sites_fractional": [["Ga", 0.0151, 0.4975, 0.5638], ["Ga", 0.1684, 0.8309, 0.5671], ["Ga", 0.9959, 0.9995, 0.5696], ["Ga", 0.1681, 0.349, 0.5652], ["Ga", 0.3125, 0.6473, 0.564], ["Ga", 0.3296, 0.1693, 0.5697], ["Ga", 0.503, 0.5068, 0.5683], ["Ga", 0.6614, 0.8341, 0.5689], ["Ga", 0.4934, 0.9953, 0.5592], ["Ga", 0.6586, 0.324, 0.5685], ["Ga", 0.8411, 0.6692, 0.5663], ["Ga", 0.8378, 0.1696, 0.5686], ["N", 0.1636, 0.6695, 0.5509], ["N", 0.3308, 0.004, 0.5537], ["N", 0.1631, 0.1726, 0.5564], ["N", 0.3401, 0.5, 0.5515], ["N", 0.4876, 0.8228, 0.5549], ["N", 0.4984, 0.3348, 0.5554], ["N", 0.6716, 0.6712, 0.555], ["N", 0.8293, 0.9992, 0.5553], ["N", 0.6652, 0.1613, 0.5544], ["N", 0.8362, 0.4926, 0.5561], ["N", 0.0056, 0.8389, 0.554], ["N", 0.9958, 0.3269, 0.5514], ["Ga", 0.1662, 0.6678, 0.5125], ["Ga", 0.3306, 0.0008, 0.5137], ["Ga", 0.1657, 0.1669, 0.5156], ["Ga", 0.3346, 0.4992, 0.513], ["Ga", 0.4994, 0.8302, 0.5138], ["Ga", 0.4992, 0.3336, 0.5154], ["Ga", 0.667, 0.6671, 0.5151], ["Ga", 0.8336, 0.0001, 0.5154], ["Ga", 0.6692, 0.1684, 0.514], ["Ga", 0.8335, 0.499, 0.515], ["Ga", 0.0007, 0.8347, 0.5147], ["Ga", 0.9993, 0.3318, 0.5129], ["N", 0.0, 0.5, 0.5015], ["N", 0.1667, 0.8333, 0.5015], ["N", 0.0, 0.0, 0.5015], ["N", 0.1667, 0.3333, 0.5015], ["N", 0.3333, 0.6667, 0.5015], ["N", 0.3333, 0.1667, 0.5015], ["N", 0.5, 0.5, 0.5015], ["N", 0.6667, 0.8333, 0.5015], ["N", 0.5, 0.0, 0.5015], ["N", 0.6667, 0.3333, 0.5015], ["N", 0.8333, 0.6667, 0.5015], ["N", 0.8333, 0.1667, 0.5015], ["Ga", 0.0, 0.5, 0.4619], ["Ga", 0.1667, 0.8333, 0.4619], ["Ga", 0.0, 0.0, 0.4619], ["Ga", 0.1667, 0.3333, 0.4619], ["Ga", 0.3333, 0.6667, 0.4619], ["Ga", 0.3333, 0.1667, 0.4619], ["Ga", 0.5, 0.5, 0.4619], ["Ga", 0.6667, 0.8333, 0.4619], ["Ga", 0.5, 0.0, 0.4619], ["Ga", 0.6667, 0.3333, 0.4619], ["Ga", 0.8333, 0.6667, 0.4619], ["Ga", 0.8333, 0.1667, 0.4619], ["N", 0.1667, 0.6667, 0.449], ["N", 0.3333, 1.0, 0.449], ["N", 0.1667, 0.1667, 0.449], ["N", 0.3333, 0.5, 0.449], ["N", 0.5, 0.8333, 0.449], ["N", 0.5, 0.3333, 0.449], ["N", 0.6667, 0.6667, 0.449], ["N", 0.8333, 1.0, 0.449], ["N", 0.6667, 0.1667, 0.449], ["N", 0.8333, 0.5, 0.449], ["N", 0.0, 0.8333, 0.449], ["N", 1.0, 0.3333, 0.449], ["Ga", 0.1667, 0.6667, 0.4095], ["Ga", 0.3333, 1.0, 0.4095], ["Ga", 0.1667, 0.1667, 0.4095], ["Ga", 0.3333, 0.5, 0.4095], ["Ga", 0.5, 0.8333, 0.4095], ["Ga", 0.5, 0.3333, 0.4095], ["Ga", 0.6667, 0.6667, 0.4095], ["Ga", 0.8333, 1.0, 0.4095], ["Ga", 0.6667, 0.1667, 0.4095], ["Ga", 0.8333, 0.5, 0.4095], ["Ga", 0.0, 0.8333, 0.4095], ["Ga", 1.0, 0.3333, 0.4095], ["N", 0.0, 0.5, 0.3965], ["N", 0.1667, 0.8333, 0.3965], ["N", 0.0, 0.0, 0.3965], ["N", 0.1667, 0.3333, 0.3965], ["N", 0.3333, 0.6667, 0.3965], ["N", 0.3333, 0.1667, 0.3965], ["N", 0.5, 0.5, 0.3965], ["N", 0.6667, 0.8333, 0.3965], ["N", 0.5, 0.0, 0.3965], ["N", 0.6667, 0.3333, 0.3965], ["N", 0.8333, 0.6667, 0.3965], ["N", 0.8333, 0.1667, 0.3965], ["Ga", 0.0, 0.5, 0.357], ["Ga", 0.1667, 0.8333, 0.357], ["Ga", 0.0, 0.0, 0.357], ["Ga", 0.1667, 0.3333, 0.357], ["Ga", 0.3333, 0.6667, 0.357], ["Ga", 0.3333, 0.1667, 0.357], ["Ga", 0.5, 0.5, 0.357], ["Ga", 0.6667, 0.8333, 0.357], ["Ga", 0.5, 0.0, 0.357], ["Ga", 0.6667, 0.3333, 0.357], ["Ga", 0.8333, 0.6667, 0.357], ["Ga", 0.8333, 0.1667, 0.357], ["N", 0.1667, 0.6667, 0.344], ["N", 0.3333, 1.0, 0.344], ["N", 0.1667, 0.1667, 0.344], ["N", 0.3333, 0.5, 0.344], ["N", 0.5, 0.8333, 0.344], ["N", 0.5, 0.3333, 0.344], ["N", 0.6667, 0.6667, 0.344], ["N", 0.8333, 1.0, 0.344], ["N", 0.6667, 0.1667, 0.344], ["N", 0.8333, 0.5, 0.344], ["N", 0.0, 0.8333, 0.344], ["N", 1.0, 0.3333, 0.344], ["H", 0.3333, 1.0, 0.3234], ["H", 0.1667, 0.1667, 0.3234], ["H", 0.3333, 0.5, 0.3234], ["H", 0.5, 0.8333, 0.3234], ["H", 0.6667, 0.6667, 0.3234], ["H", 0.6667, 0.1667, 0.3234], ["H", 0.8333, 0.5, 0.3234], ["H", 0.0, 0.8333, 0.3234], ["H", 1.0, 0.3333, 0.3234], ["Ga", 0.9973, 0.5086, 0.0002], ["Ga", 0.1658, 0.8294, 0.0096], ["Ga", 0.0092, 0.9913, 0.9994], ["Ga", 0.1668, 0.3287, 0.996], ["Ga", 0.3281, 0.6582, 0.9998], ["Ga", 0.3372, 0.1683, 0.9976], ["Ga", 0.4956, 0.4992, 0.0004], ["Ga", 0.6793, 0.837, 0.9979], ["Ga", 0.4966, 0.9872, 0.9967], ["Ga", 0.6627, 0.3379, 0.9996], ["Ga", 0.8321, 0.6627, 0.0123], ["Ga", 0.8376, 0.1733, 0.9962], ["N", 0.1677, 0.6647, 0.015], ["N", 0.3347, 0.9983, 0.0119], ["N", 0.1693, 0.1644, 0.0116], ["N", 0.3274, 0.4931, 0.0131], ["N", 0.5037, 0.8267, 0.0113], ["N", 0.4968, 0.3329, 0.0133], ["N", 0.6664, 0.6671, 0.0138], ["N", 0.8434, 0.0055, 0.011], ["N", 0.6625, 0.164, 0.0098], ["N", 0.8292, 0.4941, 0.0156], ["N", 0.9996, 0.8288, 0.0168], ["N", 0.0028, 0.3393, 0.0107], ["Ga", 0.1671, 0.6637, 0.0541], ["Ga", 0.3375, 0.0038, 0.0528], ["Ga", 0.1679, 0.168, 0.0514], ["Ga", 0.3313, 0.4979, 0.0521], ["Ga", 0.5005, 0.8326, 0.0514], ["Ga", 0.4995, 0.3333, 0.0523], ["Ga", 0.6623, 0.6669, 0.0538], ["Ga", 0.8347, 0.0016, 0.0512], ["Ga", 0.6668, 0.1659, 0.0508], ["Ga", 0.8329, 0.4954, 0.0546], ["Ga", 0.001, 0.8361, 0.0559], ["Ga", 0.0011, 0.333, 0.051], ["N", 0.0, 0.5, 0.0654], ["N", 0.1667, 0.8333, 0.0654], ["N", 0.0, 0.0, 0.0654], ["N", 0.1667, 0.3333, 0.0654], ["N", 0.3333, 0.6667, 0.0654], ["N", 0.3333, 0.1667, 0.0654], ["N", 0.5, 0.5, 0.0654], ["N", 0.6667, 0.8333, 0.0654], ["N", 0.5, 0.0, 0.0654], ["N", 0.6667, 0.3333, 0.0654], ["N", 0.8333, 0.6667, 0.0654], ["N", 0.8333, 0.1667, 0.0654], ["Ga", 0.0, 0.5, 0.1049], ["Ga", 0.1667, 0.8333, 0.1049], ["Ga", 0.0, 0.0, 0.1049], ["Ga", 0.1667, 0.3333, 0.1049], ["Ga", 0.3333, 0.6667, 0.1049], ["Ga", 0.3333, 0.1667, 0.1049], ["Ga", 0.5, 0.5, 0.1049], ["Ga", 0.6667, 0.8333, 0.1049], ["Ga", 0.5, 0.0, 0.1049], ["Ga", 0.6667, 0.3333, 0.1049], ["Ga", 0.8333, 0.6667, 0.1049], ["Ga", 0.8333, 0.1667, 0.1049], ["N", 0.1667, 0.6667, 0.1179], ["N", 0.3333, 1.0, 0.1179], ["N", 0.1667, 0.1667, 0.1179], ["N", 0.3333, 0.5, 0.1179], ["N", 0.5, 0.8333, 0.1179], ["N", 0.5, 0.3333, 0.1179], ["N", 0.6667, 0.6667, 0.1179], ["N", 0.8333, 1.0, 0.1179], ["N", 0.6667, 0.1667, 0.1179], ["N", 0.8333, 0.5, 0.1179], ["N", 0.0, 0.8333, 0.1179], ["N", 1.0, 0.3333, 0.1179], ["Ga", 0.1667, 0.6667, 0.1574], ["Ga", 0.3333, 1.0, 0.1574], ["Ga", 0.1667, 0.1667, 0.1574], ["Ga", 0.3333, 0.5, 0.1574], ["Ga", 0.5, 0.8333, 0.1574], ["Ga", 0.5, 0.3333, 0.1574], ["Ga", 0.6667, 0.6667, 0.1574], ["Ga", 0.8333, 1.0, 0.1574], ["Ga", 0.6667, 0.1667, 0.1574], ["Ga", 0.8333, 0.5, 0.1574], ["Ga", 0.0, 0.8333, 0.1574], ["Ga", 1.0, 0.3333, 0.1574], ["N", 0.0, 0.5, 0.1704], ["N", 0.1667, 0.8333, 0.1704], ["N", 0.0, 0.0, 0.1704], ["N", 0.1667, 0.3333, 0.1704], ["N", 0.3333, 0.6667, 0.1704], ["N", 0.3333, 0.1667, 0.1704], ["N", 0.5, 0.5, 0.1704], ["N", 0.6667, 0.8333, 0.1704], ["N", 0.5, 0.0, 0.1704], ["N", 0.6667, 0.3333, 0.1704], ["N", 0.8333, 0.6667, 0.1704], ["N", 0.8333, 0.1667, 0.1704], ["Ga", 0.0, 0.5, 0.2099], ["Ga", 0.1667, 0.8333, 0.2099], ["Ga", 0.0, 0.0, 0.2099], ["Ga", 0.1667, 0.3333, 0.2099], ["Ga", 0.3333, 0.6667, 0.2099], ["Ga", 0.3333, 0.1667, 0.2099], ["Ga", 0.5, 0.5, 0.2099], ["Ga", 0.6667, 0.8333, 0.2099], ["Ga", 0.5, 0.0, 0.2099], ["Ga", 0.6667, 0.3333, 0.2099], ["Ga", 0.8333, 0.6667, 0.2099], ["Ga", 0.8333, 0.1667, 0.2099], ["N", 0.1667, 0.6667, 0.2228], ["N", 0.3333, 1.0, 0.2228], ["N", 0.1667, 0.1667, 0.2228], ["N", 0.3333, 0.5, 0.2228], ["N", 0.5, 0.8333, 0.2228], ["N", 0.5, 0.3333, 0.2228], ["N", 0.6667, 0.6667, 0.2228], ["N", 0.8333, 1.0, 0.2228], ["N", 0.6667, 0.1667, 0.2228], ["N", 0.8333, 0.5, 0.2228], ["N", 0.0, 0.8333, 0.2228], ["N", 1.0, 0.3333, 0.2228], ["H", 0.3333, 1.0, 0.2434], ["H", 0.1667, 0.1667, 0.2434], ["H", 0.3333, 0.5, 0.2434], ["H", 0.5, 0.8333, 0.2434], ["H", 0.6667, 0.6667, 0.2434], ["H", 0.6667, 0.1667, 0.2434], ["H", 0.8333, 0.5, 0.2434], ["H", 0.0, 0.8333, 0.2434], ["H", 1.0, 0.3333, 0.2434], ["O", 0.4227, 0.6653, 0.7236], ["La", 0.4089, 0.91, 0.7445], ["La", 0.2188, 0.1365, 0.7657], ["Sr", 0.5107, 0.1635, 0.8083], ["O", 0.522, 0.4427, 0.7181], ["O", 0.3116, 0.1489, 0.6064], ["La", 0.5917, 0.8405, 0.6912], ["O", 0.6377, 0.4617, 0.7762], ["O", 0.2949, 0.189, 0.8171], ["Sr", 0.943, 0.0507, 0.9415], ["O", 0.0103, 0.6161, 0.7814], ["O", 0.6426, 0.3002, 0.6054], ["O", 0.174, 0.7397, 0.7296], ["O", 0.6012, 0.5873, 0.9171], ["La", 0.1743, 0.7698, 0.8134], ["O", 0.1603, 0.3118, 0.9583], ["O", 0.106, 0.4398, 0.8066], ["Sr", 0.6412, 0.3288, 0.7394], ["La", 0.8856, 0.2306, 0.8133], ["O", 0.1827, 0.2236, 0.6693], ["La", 0.1466, 0.9431, 0.6284], ["O", 0.3533, 0.7634, 0.781], ["La", 0.989, 0.7497, 0.7475], ["Sr", 0.7271, 0.6018, 0.6906], ["O", 0.2164, 0.5119, 0.6612], ["O", 0.9389, 0.3318, 0.8951], ["O", 0.9186, 0.3802, 0.6589], ["O", 0.0551, 0.2245, 0.8469], ["La", 0.1792, 0.5421, 0.7609], ["Sr", 0.833, 0.0641, 0.8783], ["O", 0.4721, 0.9517, 0.9598], ["O", 0.0377, 0.9361, 0.9656], ["O", 0.5306, 0.6323, 0.6641], ["O", 0.9799, 0.9789, 0.8935], ["O", 0.754, 0.8037, 0.7194], ["O", 0.3317, 0.3855, 0.8822], ["O", 0.7743, 0.9852, 0.8341], ["O", 0.7449, 0.3161, 0.8333], ["O", 0.0476, 0.0028, 0.7358], ["O", 0.267, 0.6066, 0.9058], ["La", 0.2829, 0.3941, 0.8163], ["La", 0.0818, 0.4633, 0.9398], ["O", 0.2883, 0.6339, 0.9637], ["La", 0.3596, 0.8275, 0.8779], ["O", 0.6751, 0.0691, 0.7866], ["La", 0.4974, 0.7328, 0.9391], ["La", 0.7684, 0.7603, 0.6302], ["O", 0.6274, 0.0003, 0.726], ["O", 0.4676, 0.8634, 0.6549], ["O", 0.5749, 0.8447, 0.8941], ["Sr", 0.659, 0.0509, 0.6298], ["La", 0.9959, 0.7755, 0.8815], ["O", 0.8685, 0.54, 0.7181], ["La", 0.8116, 0.9966, 0.7513], ["La", 0.5592, 0.8548, 0.8117], ["O", 0.7147, 0.8343, 0.9613], ["La", 0.0208, 0.2549, 0.6433], ["O", 0.4111, 0.929, 0.8333], ["La", 0.0517, 0.5471, 0.6922], ["La", 0.7747, 0.6127, 0.9476], ["O", 0.4853, 0.5324, 0.6044], ["La", 0.8523, 0.4678, 0.6229], ["Sr", 0.9902, 0.001, 0.6895], ["La", 0.1415, 0.4535, 0.87], ["O", 0.8468, 0.1941, 0.9592], ["Sr", 0.4797, 0.3553, 0.6313], ["O", 0.67, 0.3882, 0.9638], ["O", 0.8832, 0.59, 0.911], ["O", 0.3228, 0.4332, 0.7709], ["O", 0.1185, 0.4282, 0.7187], ["O", 0.8229, 0.0314, 0.6608], ["La", 0.7495, 0.3976, 0.8804], ["O", 0.1705, 0.5007, 0.5903], ["O", 0.9936, 0.7951, 0.8352], ["Sr", 0.2152, 0.1443, 0.8681], ["O", 0.3631, 0.1648, 0.9609], ["O", 0.9594, 0.8163, 0.6601], ["O", 0.7229, 0.5702, 0.8587], ["O", 0.8706, 0.2199, 0.6044], ["Sr", 0.2393, 0.9272, 0.9455], ["La", 0.5481, 0.6096, 0.8737], ["O", 0.5579, 0.2768, 0.9056], ["O", 0.7141, 0.5136, 0.6469], ["O", 0.4211, 0.1161, 0.7585], ["O", 0.4224, 0.627, 0.8367], ["O", 0.983, 0.976, 0.6066], ["O", 0.7406, 0.8163, 0.7834], ["O", 0.5043, 0.5282, 0.9643], ["O", 0.8683, 0.672, 0.6026], ["O", 0.2009, 0.8117, 0.6027], ["La", 0.9462, 0.9479, 0.814], ["O", 0.995, 0.1295, 0.7837], ["Sr", 0.6321, 0.1801, 0.9423], ["La", 0.3212, 0.4475, 0.6951], ["La", 0.3873, 0.6623, 0.6312], ["O", 0.9881, 0.5679, 0.9659], ["O", 0.6357, 0.8471, 0.6054], ["Sr", 0.7992, 0.5447, 0.8127], ["La", 0.4187, 0.3532, 0.9316], ["La", 0.5536, 0.5927, 0.754], ["O", 0.1127, 0.9125, 0.7844], ["O", 0.1413, 0.6671, 0.8582], ["O", 0.2322, 0.9223, 0.8965]]}, "structure_after_r2scan": {"lattice_angstrom": [[9.567, 5.524, 0.0], [-9.567, 5.524, 0.0], [0.0, 0.0, 49.495]], "sites_fractional": [["Ga", 0.0121, 0.4941, 0.5648], ["Ga", 0.1706, 0.8289, 0.567], ["Ga", 0.9975, 0.0004, 0.5694], ["Ga", 0.1671, 0.3471, 0.5647], ["Ga", 0.314, 0.6464, 0.5641], ["Ga", 0.3312, 0.171, 0.5697], ["Ga", 0.5004, 0.508, 0.5686], ["Ga", 0.6627, 0.8369, 0.5691], ["Ga", 0.4946, 0.996, 0.5606], ["Ga", 0.658, 0.3255, 0.5692], ["Ga", 0.8419, 0.6723, 0.5674], ["Ga", 0.8396, 0.1713, 0.5683], ["N", 0.1629, 0.6656, 0.5513], ["N", 0.332, 0.0042, 0.5539], ["N", 0.1639, 0.1722, 0.5559], ["N", 0.3376, 0.4992, 0.551], ["N", 0.4882, 0.8233, 0.5549], ["N", 0.4988, 0.3368, 0.5553], ["N", 0.6718, 0.6727, 0.5553], ["N", 0.831, 0.0005, 0.555], ["N", 0.6654, 0.1627, 0.5547], ["N", 0.836, 0.4946, 0.5567], ["N", 0.0078, 0.839, 0.5541], ["N", 0.9969, 0.3281, 0.5508], ["Ga", 0.1659, 0.667, 0.5129], ["Ga", 0.3313, 0.0011, 0.5142], ["Ga", 0.1658, 0.167, 0.5156], ["Ga", 0.3344, 0.4991, 0.5129], ["Ga", 0.4991, 0.8305, 0.5142], ["Ga", 0.4993, 0.334, 0.5157], ["Ga", 0.6671, 0.6674, 0.5156], ["Ga", 0.8338, 0.0004, 0.5155], ["Ga", 0.6689, 0.1684, 0.5145], ["Ga", 0.8336, 0.4993, 0.5156], ["Ga", 0.0009, 0.8346, 0.515], ["Ga", 0.9996, 0.3323, 0.5128], ["N", 0.0, 0.5, 0.5015], ["N", 0.1667, 0.8333, 0.5015], ["N", 0.0, 0.0, 0.5015], ["N", 0.1667, 0.3333, 0.5015], ["N", 0.3333, 0.6667, 0.5015], ["N", 0.3333, 0.1667, 0.5015], ["N", 0.5, 0.5, 0.5015], ["N", 0.6667, 0.8333, 0.5015], ["N", 0.5, 0.0, 0.5015], ["N", 0.6667, 0.3333, 0.5015], ["N", 0.8333, 0.6667, 0.5015], ["N", 0.8333, 0.1667, 0.5015], ["Ga", 0.0, 0.5, 0.4619], ["Ga", 0.1667, 0.8333, 0.4619], ["Ga", 0.0, 0.0, 0.4619], ["Ga", 0.1667, 0.3333, 0.4619], ["Ga", 0.3333, 0.6667, 0.4619], ["Ga", 0.3333, 0.1667, 0.4619], ["Ga", 0.5, 0.5, 0.4619], ["Ga", 0.6667, 0.8333, 0.4619], ["Ga", 0.5, 0.0, 0.4619], ["Ga", 0.6667, 0.3333, 0.4619], ["Ga", 0.8333, 0.6667, 0.4619], ["Ga", 0.8333, 0.1667, 0.4619], ["N", 0.1667, 0.6667, 0.449], ["N", 0.3333, 1.0, 0.449], ["N", 0.1667, 0.1667, 0.449], ["N", 0.3333, 0.5, 0.449], ["N", 0.5, 0.8333, 0.449], ["N", 0.5, 0.3333, 0.449], ["N", 0.6667, 0.6667, 0.449], ["N", 0.8333, 1.0, 0.449], ["N", 0.6667, 0.1667, 0.449], ["N", 0.8333, 0.5, 0.449], ["N", 0.0, 0.8333, 0.449], ["N", 1.0, 0.3333, 0.449], ["Ga", 0.1667, 0.6667, 0.4095], ["Ga", 0.3333, 1.0, 0.4095], ["Ga", 0.1667, 0.1667, 0.4095], ["Ga", 0.3333, 0.5, 0.4095], ["Ga", 0.5, 0.8333, 0.4095], ["Ga", 0.5, 0.3333, 0.4095], ["Ga", 0.6667, 0.6667, 0.4095], ["Ga", 0.8333, 1.0, 0.4095], ["Ga", 0.6667, 0.1667, 0.4095], ["Ga", 0.8333, 0.5, 0.4095], ["Ga", 0.0, 0.8333, 0.4095], ["Ga", 1.0, 0.3333, 0.4095], ["N", 0.0, 0.5, 0.3965], ["N", 0.1667, 0.8333, 0.3965], ["N", 0.0, 0.0, 0.3965], ["N", 0.1667, 0.3333, 0.3965], ["N", 0.3333, 0.6667, 0.3965], ["N", 0.3333, 0.1667, 0.3965], ["N", 0.5, 0.5, 0.3965], ["N", 0.6667, 0.8333, 0.3965], ["N", 0.5, 0.0, 0.3965], ["N", 0.6667, 0.3333, 0.3965], ["N", 0.8333, 0.6667, 0.3965], ["N", 0.8333, 0.1667, 0.3965], ["Ga", 0.0, 0.5, 0.357], ["Ga", 0.1667, 0.8333, 0.357], ["Ga", 0.0, 0.0, 0.357], ["Ga", 0.1667, 0.3333, 0.357], ["Ga", 0.3333, 0.6667, 0.357], ["Ga", 0.3333, 0.1667, 0.357], ["Ga", 0.5, 0.5, 0.357], ["Ga", 0.6667, 0.8333, 0.357], ["Ga", 0.5, 0.0, 0.357], ["Ga", 0.6667, 0.3333, 0.357], ["Ga", 0.8333, 0.6667, 0.357], ["Ga", 0.8333, 0.1667, 0.357], ["N", 0.1667, 0.6667, 0.344], ["N", 0.3333, 1.0, 0.344], ["N", 0.1667, 0.1667, 0.344], ["N", 0.3333, 0.5, 0.344], ["N", 0.5, 0.8333, 0.344], ["N", 0.5, 0.3333, 0.344], ["N", 0.6667, 0.6667, 0.344], ["N", 0.8333, 1.0, 0.344], ["N", 0.6667, 0.1667, 0.344], ["N", 0.8333, 0.5, 0.344], ["N", 0.0, 0.8333, 0.344], ["N", 1.0, 0.3333, 0.344], ["H", 0.3333, 1.0, 0.3234], ["H", 0.1667, 0.1667, 0.3234], ["H", 0.3333, 0.5, 0.3234], ["H", 0.5, 0.8333, 0.3234], ["H", 0.6667, 0.6667, 0.3234], ["H", 0.6667, 0.1667, 0.3234], ["H", 0.8333, 0.5, 0.3234], ["H", 0.0, 0.8333, 0.3234], ["H", 1.0, 0.3333, 0.3234], ["Ga", 1.0, 0.5114, 0.0001], ["Ga", 0.1654, 0.8281, 0.0079], ["Ga", 0.0088, 0.9968, 0.999], ["Ga", 0.1662, 0.3328, 0.9957], ["Ga", 0.332, 0.6615, 0.9994], ["Ga", 0.3371, 0.1719, 0.997], ["Ga", 0.4965, 0.4969, 0.0006], ["Ga", 0.6778, 0.8371, 0.9977], ["Ga", 0.4963, 0.9926, 0.9974], ["Ga", 0.6669, 0.3392, 0.9999], ["Ga", 0.835, 0.6635, 0.0097], ["Ga", 0.8338, 0.1732, 0.996], ["N", 0.1716, 0.6666, 0.0152], ["N", 0.3321, 0.0001, 0.012], ["N", 0.1697, 0.1689, 0.0115], ["N", 0.3295, 0.4955, 0.0129], ["N", 0.5048, 0.8304, 0.0115], ["N", 0.4986, 0.3323, 0.0136], ["N", 0.6684, 0.6671, 0.0133], ["N", 0.8421, 0.0063, 0.0111], ["N", 0.6627, 0.1651, 0.011], ["N", 0.8333, 0.4973, 0.0159], ["N", 0.0008, 0.8315, 0.0157], ["N", 0.0014, 0.34, 0.0106], ["Ga", 0.1675, 0.6645, 0.0538], ["Ga", 0.3364, 0.0035, 0.0523], ["Ga", 0.1681, 0.1686, 0.051], ["Ga", 0.3313, 0.4983, 0.0518], ["Ga", 0.5007, 0.8331, 0.0512], ["Ga", 0.4996, 0.333, 0.0522], ["Ga", 0.6636, 0.667, 0.0531], ["Ga", 0.8346, 0.0019, 0.0509], ["Ga", 0.6667, 0.1662, 0.0509], ["Ga", 0.8332, 0.4967, 0.0543], ["Ga", 0.0007, 0.8357, 0.0549], ["Ga", 0.0007, 0.3332, 0.0506], ["N", 0.0, 0.5, 0.0654], ["N", 0.1667, 0.8333, 0.0654], ["N", 0.0, 0.0, 0.0654], ["N", 0.1667, 0.3333, 0.0654], ["N", 0.3333, 0.6667, 0.0654], ["N", 0.3333, 0.1667, 0.0654], ["N", 0.5, 0.5, 0.0654], ["N", 0.6667, 0.8333, 0.0654], ["N", 0.5, 0.0, 0.0654], ["N", 0.6667, 0.3333, 0.0654], ["N", 0.8333, 0.6667, 0.0654], ["N", 0.8333, 0.1667, 0.0654], ["Ga", 0.0, 0.5, 0.1049], ["Ga", 0.1667, 0.8333, 0.1049], ["Ga", 0.0, 0.0, 0.1049], ["Ga", 0.1667, 0.3333, 0.1049], ["Ga", 0.3333, 0.6667, 0.1049], ["Ga", 0.3333, 0.1667, 0.1049], ["Ga", 0.5, 0.5, 0.1049], ["Ga", 0.6667, 0.8333, 0.1049], ["Ga", 0.5, 0.0, 0.1049], ["Ga", 0.6667, 0.3333, 0.1049], ["Ga", 0.8333, 0.6667, 0.1049], ["Ga", 0.8333, 0.1667, 0.1049], ["N", 0.1667, 0.6667, 0.1179], ["N", 0.3333, 1.0, 0.1179], ["N", 0.1667, 0.1667, 0.1179], ["N", 0.3333, 0.5, 0.1179], ["N", 0.5, 0.8333, 0.1179], ["N", 0.5, 0.3333, 0.1179], ["N", 0.6667, 0.6667, 0.1179], ["N", 0.8333, 1.0, 0.1179], ["N", 0.6667, 0.1667, 0.1179], ["N", 0.8333, 0.5, 0.1179], ["N", 0.0, 0.8333, 0.1179], ["N", 1.0, 0.3333, 0.1179], ["Ga", 0.1667, 0.6667, 0.1574], ["Ga", 0.3333, 1.0, 0.1574], ["Ga", 0.1667, 0.1667, 0.1574], ["Ga", 0.3333, 0.5, 0.1574], ["Ga", 0.5, 0.8333, 0.1574], ["Ga", 0.5, 0.3333, 0.1574], ["Ga", 0.6667, 0.6667, 0.1574], ["Ga", 0.8333, 1.0, 0.1574], ["Ga", 0.6667, 0.1667, 0.1574], ["Ga", 0.8333, 0.5, 0.1574], ["Ga", 0.0, 0.8333, 0.1574], ["Ga", 1.0, 0.3333, 0.1574], ["N", 0.0, 0.5, 0.1704], ["N", 0.1667, 0.8333, 0.1704], ["N", 0.0, 0.0, 0.1704], ["N", 0.1667, 0.3333, 0.1704], ["N", 0.3333, 0.6667, 0.1704], ["N", 0.3333, 0.1667, 0.1704], ["N", 0.5, 0.5, 0.1704], ["N", 0.6667, 0.8333, 0.1704], ["N", 0.5, 0.0, 0.1704], ["N", 0.6667, 0.3333, 0.1704], ["N", 0.8333, 0.6667, 0.1704], ["N", 0.8333, 0.1667, 0.1704], ["Ga", 0.0, 0.5, 0.2099], ["Ga", 0.1667, 0.8333, 0.2099], ["Ga", 0.0, 0.0, 0.2099], ["Ga", 0.1667, 0.3333, 0.2099], ["Ga", 0.3333, 0.6667, 0.2099], ["Ga", 0.3333, 0.1667, 0.2099], ["Ga", 0.5, 0.5, 0.2099], ["Ga", 0.6667, 0.8333, 0.2099], ["Ga", 0.5, 0.0, 0.2099], ["Ga", 0.6667, 0.3333, 0.2099], ["Ga", 0.8333, 0.6667, 0.2099], ["Ga", 0.8333, 0.1667, 0.2099], ["N", 0.1667, 0.6667, 0.2228], ["N", 0.3333, 1.0, 0.2228], ["N", 0.1667, 0.1667, 0.2228], ["N", 0.3333, 0.5, 0.2228], ["N", 0.5, 0.8333, 0.2228], ["N", 0.5, 0.3333, 0.2228], ["N", 0.6667, 0.6667, 0.2228], ["N", 0.8333, 1.0, 0.2228], ["N", 0.6667, 0.1667, 0.2228], ["N", 0.8333, 0.5, 0.2228], ["N", 0.0, 0.8333, 0.2228], ["N", 1.0, 0.3333, 0.2228], ["H", 0.3333, 1.0, 0.2434], ["H", 0.1667, 0.1667, 0.2434], ["H", 0.3333, 0.5, 0.2434], ["H", 0.5, 0.8333, 0.2434], ["H", 0.6667, 0.6667, 0.2434], ["H", 0.6667, 0.1667, 0.2434], ["H", 0.8333, 0.5, 0.2434], ["H", 0.0, 0.8333, 0.2434], ["H", 1.0, 0.3333, 0.2434], ["O", 0.4143, 0.6851, 0.7237], ["La", 0.4067, 0.9443, 0.744], ["La", 0.2104, 0.1699, 0.7642], ["Sr", 0.505, 0.2006, 0.8071], ["O", 0.5144, 0.4675, 0.7182], ["O", 0.3114, 0.1552, 0.6061], ["La", 0.5863, 0.86, 0.6919], ["O", 0.6308, 0.4839, 0.7771], ["O", 0.2842, 0.2197, 0.8157], ["Sr", 0.9202, 0.0444, 0.9399], ["O", 0.0046, 0.6496, 0.7793], ["O", 0.636, 0.3041, 0.6059], ["O", 0.1708, 0.7671, 0.7272], ["O", 0.5719, 0.6216, 0.9164], ["La", 0.1688, 0.8033, 0.8117], ["O", 0.159, 0.326, 0.9581], ["O", 0.0973, 0.4741, 0.8049], ["Sr", 0.6343, 0.3538, 0.7398], ["La", 0.8766, 0.2618, 0.8116], ["O", 0.2032, 0.2728, 0.6632], ["La", 0.152, 0.9448, 0.6272], ["O", 0.3502, 0.794, 0.7799], ["La", 0.9852, 0.7802, 0.7455], ["Sr", 0.7165, 0.6229, 0.6918], ["O", 0.2164, 0.5555, 0.6588], ["O", 0.9467, 0.3738, 0.8955], ["O", 0.9184, 0.3858, 0.6571], ["O", 0.0511, 0.2624, 0.8455], ["La", 0.1768, 0.574, 0.7593], ["Sr", 0.8327, 0.1099, 0.8778], ["O", 0.4642, 0.9639, 0.961], ["O", 0.0351, 0.9512, 0.9648], ["O", 0.5209, 0.6537, 0.664], ["O", 0.9681, 0.0057, 0.8913], ["O", 0.7353, 0.8076, 0.7232], ["O", 0.3214, 0.4011, 0.8818], ["O", 0.7667, 0.0224, 0.8339], ["O", 0.7435, 0.3472, 0.8335], ["O", 0.0364, 0.0399, 0.7323], ["O", 0.2755, 0.6478, 0.9049], ["La", 0.2669, 0.421, 0.8149], ["La", 0.0903, 0.4887, 0.9388], ["O", 0.2972, 0.6437, 0.9634], ["La", 0.3611, 0.8717, 0.8766], ["O", 0.6618, 0.1027, 0.786], ["La", 0.4962, 0.7758, 0.9366], ["La", 0.7757, 0.7905, 0.6326], ["O", 0.6256, 0.028, 0.7248], ["O", 0.4759, 0.9004, 0.6536], ["O", 0.5769, 0.9443, 0.9006], ["Sr", 0.6891, 0.0829, 0.6328], ["La", 0.9901, 0.8045, 0.8799], ["O", 0.8607, 0.5608, 0.7173], ["La", 0.8095, 0.0193, 0.7498], ["La", 0.5542, 0.8903, 0.8112], ["O", 0.7068, 0.8303, 0.9612], ["La", 0.0764, 0.3416, 0.6362], ["O", 0.4044, 0.9653, 0.8319], ["La", 0.0422, 0.569, 0.692], ["La", 0.7376, 0.6058, 0.9454], ["O", 0.4688, 0.5366, 0.6035], ["La", 0.8339, 0.479, 0.6249], ["Sr", 0.0087, 0.0473, 0.6848], ["La", 0.1447, 0.4975, 0.8683], ["O", 0.8287, 0.1831, 0.9594], ["Sr", 0.4605, 0.366, 0.6332], ["O", 0.6905, 0.3938, 0.965], ["O", 0.8773, 0.6235, 0.9103], ["O", 0.3113, 0.4565, 0.7698], ["O", 0.1139, 0.453, 0.7171], ["O", 0.7907, 0.9778, 0.6618], ["La", 0.7565, 0.4278, 0.8805], ["O", 0.1663, 0.4925, 0.5917], ["O", 0.9898, 0.8293, 0.8337], ["Sr", 0.1995, 0.1667, 0.8655], ["O", 0.3574, 0.1762, 0.9601], ["O", 0.9779, 0.8421, 0.6602], ["O", 0.725, 0.5963, 0.8582], ["O", 0.8815, 0.2348, 0.603], ["Sr", 0.2288, 0.9393, 0.9445], ["La", 0.532, 0.607, 0.872], ["O", 0.5715, 0.3389, 0.9091], ["O", 0.6989, 0.526, 0.6486], ["O", 0.4128, 0.1465, 0.7572], ["O", 0.4086, 0.6565, 0.8395], ["O", 0.9871, 0.9818, 0.6061], ["O", 0.73, 0.8463, 0.7841], ["O", 0.5027, 0.5131, 0.9644], ["O", 0.8719, 0.6856, 0.6036], ["O", 0.2127, 0.8109, 0.6021], ["La", 0.9368, 0.9791, 0.8132], ["O", 0.9875, 0.1593, 0.7824], ["Sr", 0.6219, 0.1866, 0.9395], ["La", 0.3243, 0.4825, 0.6956], ["La", 0.3979, 0.7047, 0.6303], ["O", 0.0064, 0.5898, 0.967], ["O", 0.6422, 0.8666, 0.6051], ["Sr", 0.7997, 0.5753, 0.8124], ["La", 0.386, 0.3622, 0.9309], ["La", 0.5513, 0.6211, 0.7552], ["O", 0.1043, 0.9439, 0.7819], ["O", 0.1334, 0.7015, 0.8577], ["O", 0.2295, 0.9586, 0.8955]]}, "definitions": "The barrier for holes is the channel's valence edge less the insulator's, and that for electrons is the insulator's conduction edge less the channel's. By our own rule, the glass's valence edge passes over one filled level for every 20 anions, which in oxides usually puts it 0.2 to 0.7 eV under the highest, and with nitrogen can put it further. Its conduction edge passes over up to as many empty levels that are spread over fewer than ten atoms.", "notes_on_the_results": {"caveats": ["Half or more of this design's stacks partly crystallised, so its mean barriers aren't those of a wholly amorphous insulator."]}, "run_times": ["r²SCAN and HSE06 on the channel's crystal (4 atoms): 11 s on 16 vCPUs (Intel Xeon).", "melt, quench and vibrations of the glass with PET-MAD, 6 runs (94 atoms): 1,243 to 1,308 s each on 4 vCPUs (AMD EPYC).", "r²SCAN relaxation of the glass in the DFT code, 6 runs (94 atoms): 327 to 1,416 s each on 16 vCPUs (Intel Xeon).", "levels of the glass in the DFT code, once with HSE06 and twice with dielectric-dependent PBE0, 6 runs (94 atoms): 475 to 871 s each on 16 vCPUs (Intel Xeon).", "melt and quench of the insulator on the channel with PET-MAD, 10 runs (271 atoms): 1,088 to 3,367 s each on 16 vCPUs (AMD EPYC).", "r²SCAN relaxation of the stack in the DFT code, 10 runs (361 atoms): 724 to 1,873 s each on 16 vCPUs (Intel Xeon)."]}